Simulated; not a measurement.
{"fragment": "SiH2I2", "formula": "SiH2I2", "covered_by": "N(CH3)2*, 5 in the cell, or 3.7 a nm²", "face": "C54-TiSi₂(111)", "about": "Part of a network of reactions for the thermal atomic layer deposition of TiSi2 on itself. The slab was cut from the crystal at rev-vdW-DF2's lattice (a = 4.805, b = 8.267, c = 8.541 Å), and is 6.9 Å thick, with its lowest 42% of atoms held and Si outermost. In rev-vdW-DF2 it had the lowest surface energy of 26 endings of 9 low-index faces that aren't polar, each in its smallest cell, at chemical potentials midway between those of the film's equilibria with its two neighbouring solids. In rev-vdW-DF2's tests of this slab with Cl, CO and an adatom, a finer k-mesh than the energies' moved an energy of adsorption by up to 0.01 eV (1.1%), a wider cell (where the site was the same) by 0.006 eV (0.5%), and more held layers by 0.04 eV (3.5%), where the percentages are of those energies' mean size. The film is taken to be this form of the crystal, though it may grow in another, or be amorphous.", "method": "Plane-wave PAW DFT in our DFT code. rev-vdW-DF2 made the structures and vibrations, from starts that learned potentials proposed, and r²SCAN+rVV10, optB88-vdW and RPBE are single points on those structures. optB88-vdW is close kin to rev-vdW-DF2, so their agreement shows little. RPBE has no dispersion, so it binds large fragments too weakly, to the slab and to each other. A star marks what is adsorbed. Energies are electronic, with no zero-point energy unless they say so. PET-MAD ran with D3 dispersion. The slab is Ti24Si48, with its lowest 30 atoms held, in a cell of 1.36 nm² by 25 Å, with a dipole correction. Its k-mesh is 2×2 shifted for structures and 3×3 for energies, which are extrapolated from a Gaussian smearing of 0.2 eV. Each energy had a search for lower electronic states. rev-vdW-DF2's also tested for a magnet, and the other methods have spin only where it found one. In a bond or a structure the slab's atoms are marked (s) and the layer's (l), and z is from the slab's highest atom under the layer alone. Atoms count as bonded within 1.22 times the sum of their covalent radii plus 0.1 Å, and hollows of different stacking aren't told apart. Wavenumbers are with the slab held still, so by the reduced mass the stretch of a bond to one of its atoms is too low, by up to about half where that atom is much the lighter. The layer is held still too, so the stretch of a heavy atom's bond to one of its light atoms can be several times too low. The layer's copies are spectators, and whatever the equation names is added to them. Every structure has that same count, which stay whole on the slab but are arranged anew, and its energy is taken against the layer alone, as its own search arranged it, which needn't be the lowest way. What is added can squeeze the spectators into the rest of a small cell, which can cost more than on a wide face at this coverage. Only a metal atom that is added, bare or in a complex, may bond to spectators, and not if one of its ligands is their like. Any other bond to one counts as another species, and so as another step. Whether such a layer would form, or last at a process's temperature, isn't tested here.", "the_layer_alone_in_rev-vdW-DF2": {"copies_by_their_bonds": {"N to 1 Si and 1 Ti": 3, "N to 1 Si": 2}}, "known_errors": ["Against 9 binding energies of H, O and small molecules on Ru, Rh and Ir, derived from measurements, the mean absolute error was 0.33 eV (29% of the mean size) in rev-vdW-DF2, 0.49 (43%) in r²SCAN+rVV10, 0.33 (29%) in optB88-vdW and 0.29 (25%) in RPBE. In rev-vdW-DF2, all of them were too strong. RPBE's error is mostly that of NH₃ and two alkanes, which it binds too weakly or not at all. In rev-vdW-DF2, 7 differences between them of over 0.2 eV (0.61 on average) were 25% off, and 100% had the right sign. So rev-vdW-DF2 missed our pass mark (0.2 eV and 25%, with differences under 50% off and 85% right in sign). Trends between faces are barely tested. No measured case had a halogen, a precursor or a large ligand, or was on Mo or a compound.", "That check is of clean faces. Among spectators only two values were checked, water's binding among O on Ru and CO's barrier to burning among O on Rh (with 0.44 of a layer, against the measured 0.5), and the mean absolute error was 0.18 eV (20% of the mean size) in rev-vdW-DF2, 0.33 (37%) in r²SCAN+rVV10, 0.18 (21%) in optB88-vdW and 0.27 (30%) in RPBE. These are too few for a pass.", "A lower arrangement may exist. A fragment that is no step's reactant has seldom had such a start.", "Of 161 random states and tops on covered faces, a search twice as long from another seed found one lower by over 0.1 eV for 29 (18%), by 1.12 eV at most, and only a higher one for 25. It found one for 1 of the 2 that had none.", "In 14 random cases with no spin in the narrower cells, VASP's r²SCAN+rVV10 gave the saddles' heights over their two ends within 0.008 eV of this program's on average (1.0% of their mean size), and 0.04 eV at worst."], "search": "The learned potential PET-MAD relaxed 56 starts, and then 32 changes to the lowest. The starts brought the free molecule down onto the layer or into a hole in it, or took its poses from the clean face, so a lower form may lie behind a barrier. Some were set aside, as it broke up (11 starts). Another learned potential relaxed the lowest again. DFT relaxed 4 of the proposed structures.", "reaction": "SiH2I2(g) → SiH2I2*", "its_energy_eV": {"covered": {"rev-vdW-DF2": -0.44, "r²SCAN+rVV10": -0.45, "optB88-vdW": -0.59, "RPBE": 0.25, "range": "0.84 eV, 194% of their mean size (0.15 eV without RPBE)", "signs": "differ, but only by RPBE's"}, "clean": {"rev-vdW-DF2": -0.52, "r²SCAN+rVV10": -0.5, "optB88-vdW": -0.58, "RPBE": 0.34}}, "rise_from_the_clean_face_eV": {"rev-vdW-DF2": 0.08, "r²SCAN+rVV10": 0.05, "optB88-vdW": -0.01, "RPBE": -0.09, "range": "0.17 eV, of values near zero (0.09 eV without RPBE)", "signs": "differ, but only by RPBE's"}, "in_rev-vdW-DF2": {"bonded": "it lies clear of the slab", "bonded_on_the_clean_face": "I to 1 Ti", "bonds_to_the_slab_Å": "none, and the nearest contact is 3.14 Å", "own_bonds_Å": {"I1–Si2": 2.46, "Si2–H3": 1.49, "Si2–H4": 1.49, "Si2–I5": 2.46}, "bader_charge_e": 0.0, "bader_charges_e": {"I1": -0.52, "Si2": 2.26, "H3": -0.61, "H4": -0.62, "I5": -0.51}, "work_function_eV": {"the_layer_alone": 3.29, "with_it": 3.53}, "wavenumbers_cm-1": "13 17 22 25 28 72 82 308 372 496 647 758 895 2147 2195", "to_the_nearest_spectators_Å": ["Si2–H(l) 3.19", "I5–H(l) 3.22", "I1–H(l) 3.48"], "structure_Å": "I1 0.00 0.00 4.87; Si2 1.81 -1.50 4.15; H3 2.06 -1.24 2.71; H4 1.38 -2.90 4.41; I5 3.87 -1.14 5.44; H(l) 3.70 -3.47 2.51; H(l) 3.88 0.75 2.83; H(l) -2.12 -0.06 2.11"}, "notes": ["SiH2I2* is bound differently on the clean face (I to 1 Ti), so the two faces' values are of unlike states."], "doubts": ["Some of these results are doubtful; see the notes after them."], "notes_on_the_results": {"doubts": ["On PET-MAD 11 of 56 starts of SiH2I2* broke up, so it may split where it reaches the slab, as most of those starts put it in a ready hole in the layer. Its state is only the lowest that stayed whole.", "SiH2I2* on the clean face has a pose 0.46 eV lower in rev-vdW-DF2 that counts as broken, though its Si–H distance is only 2.06 Å, so its energy depends on where a bond is taken to end.", "In rev-vdW-DF2 2 of 5 starts of SiH2I2* on the clean face didn't stay as they were. The lowest of those became SiHI2* + H*, 0.46 eV below the given state, which may be short-lived.", "On PET-MAD 17 of 112 starts of SiH2I2* on the clean face broke up, so it may split as it lands. Its state is only the lowest that stayed whole."]}, "run_times": ["a search for a fragment's layers with the learned potential PET-MAD (180 atoms): 5,243 s on 16 vCPUs (AMD EPYC).", "anneals by molecular dynamics, and relaxations with a learned potential, and not DFT (117 atoms): 127 s on one shared H100.", "relaxations with a learned potential, and not DFT, 2 runs (117 to 122 atoms): 2 s each on one shared H100.", "rev-vdW-DF2 relaxation of a slab in our DFT code, 8 runs (117 to 122 atoms): 136 to 395 s each on 16 vCPUs (AMD EPYC, Intel Xeon).", "rev-vdW-DF2 single point on a slab in our DFT code, with a search for lower electronic states, 3 runs (117 to 122 atoms): 78 to 307 s each on 16 vCPUs (AMD EPYC, Intel Xeon).", "a search for a fragment's poses with the learned potential PET-MAD (77 atoms): 744 s on 16 vCPUs (AMD EPYC).", "a search for a fragment's poses among spectators with the learned potential PET-MAD (122 atoms): 756 s on 16 vCPUs (Intel Xeon).", "r²SCAN+rVV10 single point on a slab in our DFT code, with a search for lower electronic states, 2 runs (117 to 122 atoms): 179 to 327 s each on 16 vCPUs (AMD EPYC, Intel Xeon).", "optB88-vdW single point on a slab in our DFT code, with a search for lower electronic states, 2 runs (117 to 122 atoms): 61 to 63 s each on 16 vCPUs (AMD EPYC).", "RPBE single point on a slab in our DFT code, with a search for lower electronic states, 2 runs (117 to 122 atoms): 45 to 171 s each on 16 vCPUs (AMD EPYC, Intel Xeon).", "rev-vdW-DF2 force constants of an adsorbate by finite differences in our DFT code (122 atoms): 1,238 s on 16 vCPUs (Intel Xeon)."]}